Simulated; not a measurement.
{"formula": "CsFeH3CP2O10", "space_group": "P2_1/c", "property": "electric field gradients and quadrupole couplings", "method": {"name": "r²SCAN+U+rVV10 (U = 2.5 eV on Fe)", "program": "dft", "known_error": "In our tests on 74 crystals, none a known magnet or with a U, 83 quadrupole couplings lay typically 10% from the measured ones, but small ones can be far off, and in four salts with nearly degenerate d orbitals Fe's Mössbauer splittings were mostly 1.6 to 3 times too large."}, "notes": ["The gradients are for atoms at rest. Vzz is the tensor's principal value of largest size. A coupling is the size of eQVzz/h, for the isotope's tabulated quadrupole moment Q (Stone, IAEA, INDC(NDS)-0833, 2021). A site's number counts its element's sites in the structure's order.", "The gradients are those of the magnetic state, whose order, uneven filling of the orbitals or slight distortion can give a site a gradient or an asymmetry that the structure's symmetry forbids. Where it makes a site's atoms differ, the largest is given. An NQR line leaves out the hyperfine field of that order, which would split it.", "Our tests had no ²H. Where water or a CH₃, NH₃ or NH₄ group turns, a measured coupling is an average, and can be far smaller.", "The remaining notes are on the crystal's structure and ground state.", "In our tests on oxides, the gap in r²SCAN with a U missed measured ones by 0.5 eV on average, and was about as often too wide as too narrow.", "r²SCAN+U+rVV10 can choose the wrong magnetic order, or give one to a crystal that really has none."], "caution": "Some of these results are doubtful; see the notes after them.", "structure": {"cell": {"a": 7.948, "b": 10.256, "c": 12.721, "beta": 117.86}, "sites": [["Cs", "4e", 0.1216, 0.1831, 0.1606], ["Fe", "4e", 0.4503, 0.7355, 0.9972], ["H", "4e", 0.0794, 0.7128, 0.1381], ["H", "4e", 0.1509, -0.0053, 0.6077], ["H", "4e", 0.477, 0.022, 0.706], ["C", "4e", 0.3911, 0.0095, 0.9705], ["P", "4e", 0.2066, 0.0219, 0.4551], ["P", "4e", 0.3618, 0.695, 0.7187], ["O", "4e", 0.0043, 0.0704, 0.3761], ["O", "4e", 0.1399, 0.6986, 0.6469], ["O", "4e", 0.222, 0.6227, 0.9317], ["O", "4e", 0.252, 0.0386, 0.5908], ["O", "4e", 0.2927, 0.5914, 0.4549], ["O", "4e", 0.3305, 0.1235, 0.9431], ["O", "4e", 0.3526, 0.1034, 0.4398], ["O", "4e", 0.3978, 0.5435, 0.7264], ["O", "4e", 0.441, 0.7449, 0.341], ["O", "4e", 0.4557, 0.7388, 0.1533]], "relaxed_in": "r²SCAN+U+rVV10 (U = 2.5 eV on Fe)", "starting_structure": "a measured one from the Crystallography Open Database"}, "values": {"sites": {"Cs": {"Vzz_1e21_V_per_m2": -10.2, "asymmetry": 0.46, "isotope": "133Cs", "quadrupole_coupling_size_MHz": 0.844, "highest_NQR_line_MHz": 0.177}, "Fe": {"Vzz_1e21_V_per_m2": -1.94, "asymmetry": 0.66}, "H1": {"Vzz_1e21_V_per_m2": 2.46, "asymmetry": 0.12, "isotope": "2H", "quadrupole_coupling_size_MHz": 0.17, "highest_NQR_line_MHz": 0.132}, "H2": {"Vzz_1e21_V_per_m2": 1.95, "asymmetry": 0.14, "isotope": "2H", "quadrupole_coupling_size_MHz": 0.135, "highest_NQR_line_MHz": 0.106}, "H3": {"Vzz_1e21_V_per_m2": 3.15, "asymmetry": 0.09, "isotope": "2H", "quadrupole_coupling_size_MHz": 0.218, "highest_NQR_line_MHz": 0.168}, "C": {"Vzz_1e21_V_per_m2": 3.69, "asymmetry": 0.29}, "P1": {"Vzz_1e21_V_per_m2": 3.37, "asymmetry": 0.21}, "P2": {"Vzz_1e21_V_per_m2": -2.58, "asymmetry": 0.41}, "O1": {"Vzz_1e21_V_per_m2": 8.51, "asymmetry": 0.32, "Vzz_axis": "towards a neighbouring P", "isotope": "17O", "quadrupole_coupling_size_MHz": 5.26, "highest_NQR_line_MHz": 1.55}, "O2": {"Vzz_1e21_V_per_m2": 11.6, "asymmetry": 0.81, "Vzz_axis": "at 34° to the line to its nearest atom, an H", "isotope": "17O", "quadrupole_coupling_size_MHz": 7.17, "highest_NQR_line_MHz": 1.96}, "O3": {"Vzz_1e21_V_per_m2": 9.07, "asymmetry": 0.34, "Vzz_axis": "towards a neighbouring P", "isotope": "17O", "quadrupole_coupling_size_MHz": 5.61, "highest_NQR_line_MHz": 1.65}, "O4": {"Vzz_1e21_V_per_m2": 10.3, "asymmetry": 0.95, "Vzz_axis": "at 38° to the line to its nearest atom, an H", "isotope": "17O", "quadrupole_coupling_size_MHz": 6.41, "highest_NQR_line_MHz": 1.71}, "O5": {"Vzz_1e21_V_per_m2": -10.1, "asymmetry": 0.86, "Vzz_axis": "at 83° to its shortest bond (to C)", "isotope": "17O", "quadrupole_coupling_size_MHz": 6.23, "highest_NQR_line_MHz": 1.69}, "O6": {"Vzz_1e21_V_per_m2": -10.6, "asymmetry": 0.64, "Vzz_axis": "at 83° to its shortest bond (to C)", "isotope": "17O", "quadrupole_coupling_size_MHz": 6.57, "highest_NQR_line_MHz": 1.85}, "O7": {"Vzz_1e21_V_per_m2": 9.77, "asymmetry": 0.17, "Vzz_axis": "towards a neighbouring P", "isotope": "17O", "quadrupole_coupling_size_MHz": 6.05, "highest_NQR_line_MHz": 1.8}, "O8": {"Vzz_1e21_V_per_m2": 11.9, "asymmetry": 0.87, "Vzz_axis": "at 33° to the line to its nearest atom, an H", "isotope": "17O", "quadrupole_coupling_size_MHz": 7.36, "highest_NQR_line_MHz": 1.99}, "O9": {"Vzz_1e21_V_per_m2": 9.43, "asymmetry": 0.05, "Vzz_axis": "towards a neighbouring P", "isotope": "17O", "quadrupole_coupling_size_MHz": 5.84, "highest_NQR_line_MHz": 1.75}, "O10": {"Vzz_1e21_V_per_m2": 9.25, "asymmetry": 0.07, "Vzz_axis": "towards a neighbouring P", "isotope": "17O", "quadrupole_coupling_size_MHz": 5.72, "highest_NQR_line_MHz": 1.72}}}, "ground_state": {"method": "r²SCAN+U+rVV10", "program": "dft", "energy_above_hull_meV_per_atom": 13, "magnetic_order": "antiferromagnetic"}, "notes_on_the_results": {"notes": ["By Löwdin's projections, O2's p orbital along the axis of Vzz holds 1.47 electrons, and the two across it 1.79 each on average; O6's p orbital along the axis of Vzz holds 1.78 electrons, and the two across it 1.51 each on average; O8's p orbital along the axis of Vzz holds 1.46 electrons, and the two across it 1.79 each on average. These counts move charge from anions to cations, so they compare only between sites with like neighbours, and to about 0.03 electron. In our tests such counts followed large changes of a gradient, but not always those of about 10%.", "Where the asymmetry is near 1, Vzz's sign and axis say little."]}, "run_times": {"this_property": ["r²SCAN+U+rVV10 single point with electric field gradients (72 atoms, 40 k-points, spin-polarised): 4.4 min on 16 vCPUs (AMD EPYC).", "r²SCAN+U+rVV10 single point (72 atoms, 40 k-points, spin-polarised): 6.1 min on 16 vCPUs (AMD EPYC).", "Together these used 2.8 vCPU-hours."]}}